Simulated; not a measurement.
{"formula": "Ti4TaIn", "space_group": "C2/m", "property": "magnetic ground state among collinear orders", "method": {"name": "r²SCAN", "program": "dft", "known_error": "On metals with no moment on V to Ni or in an f shell in our tests, it told rightly whether a magnet has a net moment or is an antiferromagnet in 4 of 7, gave moments to 7 of 18 that have no magnetic order, and made weak magnets' moments several times too large. Its competing phases and elements may have used any of our builds. Put on one zero, their energies agreed within 0.13 meV per atom in nine of ten, but about one magnetic run in fifty ended in another state."}, "notes": ["The moments are spins alone, and a site's is that within a sphere whose radius is about 0.4 of its atom's shortest bond.", "A label such as Ti1 counts that element's sites, in the structure's order.", "The values with spin–orbit coupling rest on a further run, with no atom moved and the spins started along c. All the others leave it out.", "r²SCAN can give a metal moments that are too large, or that the real one lacks, and can choose the wrong order."], "caution": "Some of these results are doubtful; see the notes after them.", "structure": {"cell": {"a": 9.935, "b": 3.591, "c": 6.387, "beta": 109.18}, "sites": [["Ti", "4i", 0.3299, 0, 0.1551], ["Ti", "4i", 0.3309, 0, 0.6746], ["Ta", "2a", 0, 0, 0], ["In", "2c", 0, 0, 0.5]], "relaxed_in": "r²SCAN", "starting_structure": "a calculated one from the Alexandria database"}, "values": {"magnetic_order": "antiferromagnetic", "kind_of_order_is_decided_in_this_method": true, "net_moment_μB_per_formula_unit": 0.0, "site_moments_μB": {"Ti1": [0.45, -0.45], "Ti2": [0.66, -0.66]}, "with_spin_orbit": {"sizes_of_spin_moments_μB": {"Ti": {"from": 0.44, "to": 0.65}}}, "without_it_on_the_same_k_points": {"sizes_of_spin_moments_μB": {"Ti": {"from": 0.45, "to": 0.65}}}, "list_of_orders": [{"order": "the ground state's order (spins opposed in half of the Ti1–Ti1 pairs at 2.77 Å, half of the Ti1–Ti2 pairs at 2.87 Å, all at 3.25 Å, none of the Ti2–Ti2 pairs at 4.36 Å and none at 4.51 Å)", "energy_meV_per_magnetic_atom": -5.5}, {"order": "parallel spins (0.2 to 0.5 μB on Ti)", "energy_meV_per_magnetic_atom": 0}, {"order": "spins opposed in none of the Ti2–Ti2 pairs at 4.36 Å and all at 4.51 Å (0.4 μB on only half of the Ti)", "energy_meV_per_magnetic_atom": 0.5}]}, "ground_state": {"method": "r²SCAN", "program": "dft", "energy_above_hull_meV_per_atom": 50}, "notes_on_the_results": {"notes": ["By their coarse meshes of k-points, the list's energies can be several meV off.", "Spins are opposed in half of the Ti1–Ti1 pairs at 2.76 Å and in half of the Ti1–Ti2 pairs at 2.85 Å.", "This is the lowest state found from 14 collinear starts. The list's distances and energies, per Ti, are from rougher runs with fewer k-points, on the structure relaxed from parallel spins. With the two compared states relaxed and with the full k-points, this state lies 7.7 meV per Ti below parallel spins. The list leaves out further states, from +2.2 up.", "In its magnetic order, a distortion strains the crystal by up to 0.3%, which is averaged out in the structure that is given."]}}